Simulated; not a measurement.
{"material": "amorphous Hf₀.₉Si₀.₁O₁.₇₁N₀.₁₉ on GaN", "family": "amorphous insulators on GaN and silicon carbide", "design": {"channel": "GaN", "host": "Hf", "guest": "Si", "share": 0.1, "nitrogen": 0.1}, "what": "one periodic stack of amorphous Hf₀.₉Si₀.₁O₁.₇₁N₀.₁₉ and GaN(0001), with two interfaces", "formula": "Ga120Hf33H18N128O71Si4", "method": "Quenched from the melt with the learned potential PET-MAD, and partly relaxed in r²SCAN with the channel's inner planes held. The barriers use this stack's line-up, HSE06 edges for the channel, and dielectric-dependent PBE0 edges for the vibrating glass. The channel is two mirrored halves, whose backs are capped with hydrogen and face each other across a gap.", "check_against_measurements": {"summary": "Barriers for holes were compared with 18 photoemission values from three groups, mostly of simple oxides on GaN. A change of insulator within one group's values was 0.63 eV off, against 1.03 eV for predicting no change, but among the metal oxides alone it was hardly better than predicting no change. Barriers for electrons failed the same check (1.6 eV off, no better than no change), and oxynitrides, the interface's own dipole and the other properties are unchecked.", "properties": {"barrier for holes": {"bar": "missed, with an error in a change of 0.63 eV, where 0.5 was allowed and predicting no change gives 1.03", "least_change_taken_as_resolved": "0.65 eV"}}, "failed": {"barrier for electrons": "an error in a change of 1.63 eV, against a bar of 0.50 and 1.60 for predicting no change"}}, "known_limit": "Against 12 measured cases on GaN and SiC, ten of this method's conduction edges were within about 0.8 eV, as often high as low. MgO's was about 3 eV too low, and that of an oxide of Al and Ti 1.5 eV too high. So a change in the barrier for electrons between insulators was no better than predicting none.", "caveats": ["By our own rule, a cell is partly crystallised if its cations' strongest Bragg peak is over half a perfect crystal's. Glassy ones have 0.15 to 0.4 of it, and some lie between.", "The hybrid's gaps of these glasses can miss those of real films by about 2 eV either way. Silica's is 9.9 eV against a measured 8.9 (Afanas'ev and Stesmans, 2000), and MgO's barriers on GaN are 2.3 eV for holes and 0.1 for electrons, against a measured 1.2 and 2.8 (Supardan and colleagues, 2019)."], "against_photoemission": "This very pair wasn't compared. In the check's HfO₂ on GaN, the barrier for holes is 0.31 eV above the median of 2 series of measurements (whose values span 1.3 eV). Nitrogen moves the valence edge, and this design may miss by another amount.", "quench_ps": 13.8, "partly_crystallised": false, "strongest_bragg_peak_of_the_cations": 0.294, "barriers_ev": {"electrons": 1.601, "holes": 0.71}, "r2scan_gap_at_one_k_point_ev": 2.317, "largest_force_left_ev_angstrom": 0.077, "structure_from_learned_potential": {"lattice_angstrom": [[9.567, 5.524, 0.0], [-9.567, 5.524, 0.0], [0.0, 0.0, 44.666]], "sites_fractional": [["Ga", 0.0008, 0.5049, 0.6296], ["Ga", 0.1649, 0.8336, 0.6296], ["Ga", 0.9983, 0.0021, 0.6272], ["Ga", 0.1631, 0.3312, 0.6301], ["Ga", 0.3289, 0.6639, 0.6278], ["Ga", 0.3339, 0.1664, 0.6294], ["Ga", 0.495, 0.4953, 0.6273], ["Ga", 0.661, 0.8315, 0.6295], ["Ga", 0.5023, 0.0004, 0.6255], ["Ga", 0.6673, 0.3349, 0.6257], ["Ga", 0.8307, 0.6674, 0.6275], ["Ga", 0.8373, 0.1708, 0.6272], ["N", 0.1642, 0.669, 0.6135], ["N", 0.3327, 0.9988, 0.6147], ["N", 0.1673, 0.1666, 0.6141], ["N", 0.3289, 0.496, 0.6142], ["N", 0.497, 0.8307, 0.6135], ["N", 0.5, 0.3321, 0.6132], ["N", 0.663, 0.6662, 0.6143], ["N", 0.8286, 0.9991, 0.6145], ["N", 0.6696, 0.1693, 0.6125], ["N", 0.8335, 0.5025, 0.6138], ["N", 0.9985, 0.8343, 0.6141], ["N", 0.0006, 0.3387, 0.6142], ["Ga", 0.1661, 0.6671, 0.5703], ["Ga", 0.3325, 0.9997, 0.5704], ["Ga", 0.1673, 0.1672, 0.5705], ["Ga", 0.3322, 0.499, 0.5704], ["Ga", 0.4996, 0.8323, 0.5699], ["Ga", 0.4997, 0.3329, 0.5697], ["Ga", 0.6662, 0.6667, 0.5703], ["Ga", 0.8323, 0.9995, 0.5702], ["Ga", 0.6675, 0.1672, 0.5692], ["Ga", 0.8342, 0.5006, 0.57], ["Ga", 0.0003, 0.8334, 0.5702], ["Ga", 0.0008, 0.3348, 0.5704], ["N", 0.0, 0.5, 0.5557], ["N", 0.1667, 0.8333, 0.5557], ["N", 0.0, 0.0, 0.5557], ["N", 0.1667, 0.3333, 0.5557], ["N", 0.3333, 0.6667, 0.5557], ["N", 0.3333, 0.1667, 0.5557], ["N", 0.5, 0.5, 0.5557], ["N", 0.6667, 0.8333, 0.5557], ["N", 0.5, 0.0, 0.5557], ["N", 0.6667, 0.3333, 0.5557], ["N", 0.8333, 0.6667, 0.5557], ["N", 0.8333, 0.1667, 0.5557], ["Ga", 0.0, 0.5, 0.5119], ["Ga", 0.1667, 0.8333, 0.5119], ["Ga", 0.0, 0.0, 0.5119], ["Ga", 0.1667, 0.3333, 0.5119], ["Ga", 0.3333, 0.6667, 0.5119], ["Ga", 0.3333, 0.1667, 0.5119], ["Ga", 0.5, 0.5, 0.5119], ["Ga", 0.6667, 0.8333, 0.5119], ["Ga", 0.5, 0.0, 0.5119], ["Ga", 0.6667, 0.3333, 0.5119], ["Ga", 0.8333, 0.6667, 0.5119], ["Ga", 0.8333, 0.1667, 0.5119], ["N", 0.1667, 0.6667, 0.4975], ["N", 0.3333, 1.0, 0.4975], ["N", 0.1667, 0.1667, 0.4975], ["N", 0.3333, 0.5, 0.4975], ["N", 0.5, 0.8333, 0.4975], ["N", 0.5, 0.3333, 0.4975], ["N", 0.6667, 0.6667, 0.4975], ["N", 0.8333, 1.0, 0.4975], ["N", 0.6667, 0.1667, 0.4975], ["N", 0.8333, 0.5, 0.4975], ["N", 0.0, 0.8333, 0.4975], ["N", 1.0, 0.3333, 0.4975], ["Ga", 0.1667, 0.6667, 0.4537], ["Ga", 0.3333, 1.0, 0.4537], ["Ga", 0.1667, 0.1667, 0.4537], ["Ga", 0.3333, 0.5, 0.4537], ["Ga", 0.5, 0.8333, 0.4537], ["Ga", 0.5, 0.3333, 0.4537], ["Ga", 0.6667, 0.6667, 0.4537], ["Ga", 0.8333, 1.0, 0.4537], ["Ga", 0.6667, 0.1667, 0.4537], ["Ga", 0.8333, 0.5, 0.4537], ["Ga", 0.0, 0.8333, 0.4537], ["Ga", 1.0, 0.3333, 0.4537], ["N", 0.0, 0.5, 0.4394], ["N", 0.1667, 0.8333, 0.4394], ["N", 0.0, 0.0, 0.4394], ["N", 0.1667, 0.3333, 0.4394], ["N", 0.3333, 0.6667, 0.4394], ["N", 0.3333, 0.1667, 0.4394], ["N", 0.5, 0.5, 0.4394], ["N", 0.6667, 0.8333, 0.4394], ["N", 0.5, 0.0, 0.4394], ["N", 0.6667, 0.3333, 0.4394], ["N", 0.8333, 0.6667, 0.4394], ["N", 0.8333, 0.1667, 0.4394], ["Ga", 0.0, 0.5, 0.3956], ["Ga", 0.1667, 0.8333, 0.3956], ["Ga", 0.0, 0.0, 0.3956], ["Ga", 0.1667, 0.3333, 0.3956], ["Ga", 0.3333, 0.6667, 0.3956], ["Ga", 0.3333, 0.1667, 0.3956], ["Ga", 0.5, 0.5, 0.3956], ["Ga", 0.6667, 0.8333, 0.3956], ["Ga", 0.5, 0.0, 0.3956], ["Ga", 0.6667, 0.3333, 0.3956], ["Ga", 0.8333, 0.6667, 0.3956], ["Ga", 0.8333, 0.1667, 0.3956], ["N", 0.1667, 0.6667, 0.3812], ["N", 0.3333, 1.0, 0.3812], ["N", 0.1667, 0.1667, 0.3812], ["N", 0.3333, 0.5, 0.3812], ["N", 0.5, 0.8333, 0.3812], ["N", 0.5, 0.3333, 0.3812], ["N", 0.6667, 0.6667, 0.3812], ["N", 0.8333, 1.0, 0.3812], ["N", 0.6667, 0.1667, 0.3812], ["N", 0.8333, 0.5, 0.3812], ["N", 0.0, 0.8333, 0.3812], ["N", 1.0, 0.3333, 0.3812], ["H", 0.3333, 1.0, 0.3584], ["H", 0.1667, 0.1667, 0.3584], ["H", 0.3333, 0.5, 0.3584], ["H", 0.5, 0.8333, 0.3584], ["H", 0.6667, 0.6667, 0.3584], ["H", 0.6667, 0.1667, 0.3584], ["H", 0.8333, 0.5, 0.3584], ["H", 0.0, 0.8333, 0.3584], ["H", 1.0, 0.3333, 0.3584], ["Ga", 0.996, 0.4993, 0.0007], ["Ga", 0.1656, 0.8361, 0.9997], ["Ga", 0.9995, 0.9998, 0.9995], ["Ga", 0.167, 0.3337, 0.0019], ["Ga", 0.3343, 0.6665, 0.0078], ["Ga", 0.3314, 0.1622, 0.9987], ["Ga", 0.5006, 0.4977, 0.9996], ["Ga", 0.6643, 0.8274, 0.9981], ["Ga", 0.5018, 0.0006, 0.9991], ["Ga", 0.6669, 0.3318, 0.9987], ["Ga", 0.837, 0.6677, 0.0005], ["Ga", 0.8359, 0.167, 0.0007], ["N", 0.1659, 0.6676, 0.0136], ["N", 0.334, 0.9989, 0.0142], ["N", 0.1668, 0.165, 0.0145], ["N", 0.3372, 0.5013, 0.0157], ["N", 0.5015, 0.8344, 0.0146], ["N", 0.4992, 0.3298, 0.0132], ["N", 0.6675, 0.6632, 0.014], ["N", 0.8296, 0.9964, 0.0133], ["N", 0.6684, 0.1673, 0.0142], ["N", 0.8302, 0.4981, 0.0146], ["N", 0.0008, 0.8339, 0.0151], ["N", 0.9996, 0.3344, 0.0155], ["Ga", 0.1648, 0.667, 0.0587], ["Ga", 0.3337, 0.0004, 0.0578], ["Ga", 0.1668, 0.1655, 0.058], ["Ga", 0.3342, 0.4987, 0.0594], ["Ga", 0.5026, 0.8358, 0.0587], ["Ga", 0.5001, 0.3323, 0.0574], ["Ga", 0.6669, 0.6662, 0.0577], ["Ga", 0.833, 0.9994, 0.0575], ["Ga", 0.6672, 0.1674, 0.0578], ["Ga", 0.8321, 0.4994, 0.0581], ["Ga", 0.0, 0.8336, 0.0583], ["Ga", 0.9995, 0.3332, 0.0586], ["N", 0.0, 0.5, 0.0725], ["N", 0.1667, 0.8333, 0.0725], ["N", 0.0, 0.0, 0.0725], ["N", 0.1667, 0.3333, 0.0725], ["N", 0.3333, 0.6667, 0.0725], ["N", 0.3333, 0.1667, 0.0725], ["N", 0.5, 0.5, 0.0725], ["N", 0.6667, 0.8333, 0.0725], ["N", 0.5, 0.0, 0.0725], ["N", 0.6667, 0.3333, 0.0725], ["N", 0.8333, 0.6667, 0.0725], ["N", 0.8333, 0.1667, 0.0725], ["Ga", 0.0, 0.5, 0.1163], ["Ga", 0.1667, 0.8333, 0.1163], ["Ga", 0.0, 0.0, 0.1163], ["Ga", 0.1667, 0.3333, 0.1163], ["Ga", 0.3333, 0.6667, 0.1163], ["Ga", 0.3333, 0.1667, 0.1163], ["Ga", 0.5, 0.5, 0.1163], ["Ga", 0.6667, 0.8333, 0.1163], ["Ga", 0.5, 0.0, 0.1163], ["Ga", 0.6667, 0.3333, 0.1163], ["Ga", 0.8333, 0.6667, 0.1163], ["Ga", 0.8333, 0.1667, 0.1163], ["N", 0.1667, 0.6667, 0.1306], ["N", 0.3333, 1.0, 0.1306], ["N", 0.1667, 0.1667, 0.1306], ["N", 0.3333, 0.5, 0.1306], ["N", 0.5, 0.8333, 0.1306], ["N", 0.5, 0.3333, 0.1306], ["N", 0.6667, 0.6667, 0.1306], ["N", 0.8333, 1.0, 0.1306], ["N", 0.6667, 0.1667, 0.1306], ["N", 0.8333, 0.5, 0.1306], ["N", 0.0, 0.8333, 0.1306], ["N", 1.0, 0.3333, 0.1306], ["Ga", 0.1667, 0.6667, 0.1744], ["Ga", 0.3333, 1.0, 0.1744], ["Ga", 0.1667, 0.1667, 0.1744], ["Ga", 0.3333, 0.5, 0.1744], ["Ga", 0.5, 0.8333, 0.1744], ["Ga", 0.5, 0.3333, 0.1744], ["Ga", 0.6667, 0.6667, 0.1744], ["Ga", 0.8333, 1.0, 0.1744], ["Ga", 0.6667, 0.1667, 0.1744], ["Ga", 0.8333, 0.5, 0.1744], ["Ga", 0.0, 0.8333, 0.1744], ["Ga", 1.0, 0.3333, 0.1744], ["N", 0.0, 0.5, 0.1888], ["N", 0.1667, 0.8333, 0.1888], ["N", 0.0, 0.0, 0.1888], ["N", 0.1667, 0.3333, 0.1888], ["N", 0.3333, 0.6667, 0.1888], ["N", 0.3333, 0.1667, 0.1888], ["N", 0.5, 0.5, 0.1888], ["N", 0.6667, 0.8333, 0.1888], ["N", 0.5, 0.0, 0.1888], ["N", 0.6667, 0.3333, 0.1888], ["N", 0.8333, 0.6667, 0.1888], ["N", 0.8333, 0.1667, 0.1888], ["Ga", 0.0, 0.5, 0.2326], ["Ga", 0.1667, 0.8333, 0.2326], ["Ga", 0.0, 0.0, 0.2326], ["Ga", 0.1667, 0.3333, 0.2326], ["Ga", 0.3333, 0.6667, 0.2326], ["Ga", 0.3333, 0.1667, 0.2326], ["Ga", 0.5, 0.5, 0.2326], ["Ga", 0.6667, 0.8333, 0.2326], ["Ga", 0.5, 0.0, 0.2326], ["Ga", 0.6667, 0.3333, 0.2326], ["Ga", 0.8333, 0.6667, 0.2326], ["Ga", 0.8333, 0.1667, 0.2326], ["N", 0.1667, 0.6667, 0.2469], ["N", 0.3333, 1.0, 0.2469], ["N", 0.1667, 0.1667, 0.2469], ["N", 0.3333, 0.5, 0.2469], ["N", 0.5, 0.8333, 0.2469], ["N", 0.5, 0.3333, 0.2469], ["N", 0.6667, 0.6667, 0.2469], ["N", 0.8333, 1.0, 0.2469], ["N", 0.6667, 0.1667, 0.2469], ["N", 0.8333, 0.5, 0.2469], ["N", 0.0, 0.8333, 0.2469], ["N", 1.0, 0.3333, 0.2469], ["H", 0.3333, 1.0, 0.2698], ["H", 0.1667, 0.1667, 0.2698], ["H", 0.3333, 0.5, 0.2698], ["H", 0.5, 0.8333, 0.2698], ["H", 0.6667, 0.6667, 0.2698], ["H", 0.6667, 0.1667, 0.2698], ["H", 0.8333, 0.5, 0.2698], ["H", 0.0, 0.8333, 0.2698], ["H", 1.0, 0.3333, 0.2698], ["O", 0.8319, 0.1805, 0.6705], ["O", 0.6912, 0.3234, 0.6683], ["O", 0.0691, 0.1138, 0.8494], ["Hf", 0.9249, 0.0918, 0.8828], ["N", 0.2032, 0.564, 0.7352], ["O", 0.3105, 0.4024, 0.8381], ["O", 0.5324, 0.7314, 0.7241], ["O", 0.3284, 0.8201, 0.9077], ["Hf", 0.6764, 0.1593, 0.9348], ["O", 0.5579, 0.7581, 0.8349], ["Hf", 0.809, 0.5112, 0.9281], ["O", 0.9837, 0.4978, 0.9595], ["Hf", 0.9997, 0.8465, 0.9326], ["O", 0.9903, 0.9786, 0.959], ["Hf", 0.0006, 0.1566, 0.6989], ["O", 0.9851, 0.6631, 0.9068], ["Hf", 0.027, 0.1916, 0.81], ["O", 0.2005, 0.9152, 0.7641], ["O", 0.1184, 0.5016, 0.9034], ["Hf", 0.1846, 0.6719, 0.6972], ["O", 0.3034, 0.6543, 0.6677], ["N", 0.3864, 0.5526, 0.7798], ["O", 0.2423, 0.5964, 0.8553], ["O", 0.4461, 0.478, 0.7303], ["O", 0.6676, 0.7708, 0.7752], ["O", 0.5589, 0.7735, 0.8956], ["Hf", 0.5744, 0.9164, 0.7044], ["O", 0.9801, 0.9934, 0.6688], ["O", 0.8506, 0.3435, 0.9107], ["O", 0.6866, 0.1799, 0.8409], ["O", 0.9156, 0.8051, 0.8364], ["O", 0.649, 0.4701, 0.7129], ["Hf", 0.8819, 0.6169, 0.8115], ["Hf", 0.2245, 0.3995, 0.7496], ["Hf", 0.8427, 0.5162, 0.6997], ["O", 0.9176, 0.7824, 0.7738], ["O", 0.683, 0.3351, 0.9559], ["O", 0.1532, 0.7956, 0.8487], ["Hf", 0.831, 0.3384, 0.8652], ["O", 0.3613, 0.1816, 0.6694], ["Si", 0.6886, 0.1822, 0.6797], ["O", 0.4954, 0.3658, 0.7895], ["O", 0.563, 0.0293, 0.6655], ["O", 0.4745, 0.472, 0.9581], ["Hf", 0.4374, 0.3163, 0.7017], ["Hf", 0.9207, 0.3727, 0.7613], ["O", 0.9806, 0.2832, 0.8553], ["Hf", 0.7559, 0.821, 0.817], ["O", 0.1192, 0.2924, 0.6694], ["Hf", 0.3852, 0.7258, 0.7534], ["O", 0.8226, 0.6686, 0.6698], ["N", 0.0342, 0.9931, 0.7275], ["Hf", 0.9876, 0.8429, 0.6936], ["Hf", 0.2202, 0.1028, 0.7495], ["O", 0.8394, 0.4837, 0.7791], ["N", 0.1939, 0.2085, 0.7848], ["Hf", 0.3474, 0.2532, 0.817], ["Si", 0.5112, 0.2589, 0.886], ["Hf", 0.085, 0.9365, 0.8608], ["Hf", 0.025, 0.3646, 0.9387], ["O", 0.8703, 0.6717, 0.9596], ["Si", 0.0448, 0.7657, 0.7593], ["O", 0.8551, 0.3731, 0.7207], ["Hf", 0.2087, 0.4156, 0.8772], ["Hf", 0.308, 0.316, 0.9366], ["N", 0.0139, 0.6949, 0.7243], ["O", 0.5419, 0.9385, 0.7538], ["O", 0.3445, 0.759, 0.7976], ["O", 0.424, 0.1788, 0.7358], ["O", 0.8478, 0.1888, 0.9584], ["O", 0.7366, 0.0743, 0.8976], ["O", 0.229, 0.0365, 0.828], ["O", 0.9091, 0.5157, 0.8456], ["O", 0.7865, 0.0039, 0.7178], ["Hf", 0.2649, 0.8847, 0.8092], ["O", 0.7555, 0.2056, 0.7747], ["O", 0.3264, 0.1574, 0.9563], ["O", 0.7813, 0.9719, 0.8495], ["O", 0.1682, 0.8569, 0.9581], ["O", 0.4899, 0.4799, 0.6689], ["O", 0.9985, 0.5356, 0.6708], ["O", 0.1736, 0.9445, 0.9021], ["O", 0.1436, 0.8287, 0.6716], ["O", 0.6931, 0.6089, 0.8109], ["O", 0.9395, 0.9278, 0.8953], ["O", 0.8836, 0.0111, 0.7923], ["Si", 0.5246, 0.1123, 0.8314], ["O", 0.0805, 0.7038, 0.7907], ["Hf", 0.3707, 0.6165, 0.8212], ["Hf", 0.5581, 0.6443, 0.9264], ["N", 0.5107, 0.0142, 0.9576], ["O", 0.362, 0.4903, 0.9071], ["O", 0.3823, 0.2718, 0.8971], ["O", 0.0715, 0.3719, 0.7904], ["O", 0.7039, 0.6058, 0.9151], ["Hf", 0.6102, 0.6402, 0.6968], ["Hf", 0.3411, 0.9798, 0.9321], ["Hf", 0.5939, 0.9169, 0.8685], ["O", 0.6294, 0.8063, 0.671], ["O", 0.621, 0.7755, 0.9595], ["O", 0.6732, 0.3813, 0.8867], ["O", 0.5097, 0.1276, 0.9038], ["N", 0.4518, 0.0872, 0.7976], ["N", 0.1738, 0.351, 0.9611], ["Hf", 0.163, 0.6925, 0.886], ["O", 0.2363, 0.2535, 0.7194], ["O", 0.4788, 0.2178, 0.8496], ["O", 0.0183, 0.2656, 0.7369], ["O", 0.362, 0.8325, 0.7149], ["Hf", 0.5637, 0.549, 0.77], ["Hf", 0.5668, 0.1246, 0.7581], ["Hf", 0.8379, 0.908, 0.7489], ["O", 0.094, 0.247, 0.9061], ["O", 0.6325, 0.1325, 0.7133], ["O", 0.7916, 0.7525, 0.7194], ["O", 0.448, 0.9542, 0.8461]]}, "structure_after_r2scan": {"lattice_angstrom": [[9.567, 5.524, 0.0], [-9.567, 5.524, 0.0], [0.0, 0.0, 44.666]], "sites_fractional": [["Ga", 0.0025, 0.5056, 0.6297], ["Ga", 0.1665, 0.8342, 0.6296], ["Ga", 0.0001, 0.0026, 0.6272], ["Ga", 0.1645, 0.3317, 0.6301], ["Ga", 0.3304, 0.6643, 0.6277], ["Ga", 0.3355, 0.1674, 0.6293], ["Ga", 0.4968, 0.4963, 0.6274], ["Ga", 0.6626, 0.8319, 0.6294], ["Ga", 0.504, 0.0011, 0.6257], ["Ga", 0.6686, 0.3353, 0.6257], ["Ga", 0.8323, 0.668, 0.6276], ["Ga", 0.8388, 0.1713, 0.6271], ["N", 0.1656, 0.6696, 0.6135], ["N", 0.3345, 0.9997, 0.6147], ["N", 0.1687, 0.1671, 0.6141], ["N", 0.3306, 0.4966, 0.6142], ["N", 0.4987, 0.8316, 0.6135], ["N", 0.5016, 0.3331, 0.6131], ["N", 0.6646, 0.6668, 0.6142], ["N", 0.8302, 0.9998, 0.6144], ["N", 0.671, 0.1699, 0.6124], ["N", 0.8348, 0.503, 0.6138], ["N", 0.9999, 0.8347, 0.614], ["N", 0.002, 0.3392, 0.6141], ["Ga", 0.1662, 0.6672, 0.5704], ["Ga", 0.3327, 0.9997, 0.5706], ["Ga", 0.1674, 0.1674, 0.5705], ["Ga", 0.3323, 0.499, 0.5705], ["Ga", 0.4998, 0.8325, 0.57], ["Ga", 0.4998, 0.3331, 0.5698], ["Ga", 0.6664, 0.6668, 0.5704], ["Ga", 0.8324, 0.9996, 0.5703], ["Ga", 0.6676, 0.1673, 0.5692], ["Ga", 0.8344, 0.5008, 0.5701], ["Ga", 0.0004, 0.8335, 0.5703], ["Ga", 0.001, 0.335, 0.5705], ["N", 0.0, 0.5, 0.5557], ["N", 0.1667, 0.8333, 0.5557], ["N", 0.0, 0.0, 0.5557], ["N", 0.1667, 0.3333, 0.5557], ["N", 0.3333, 0.6667, 0.5557], ["N", 0.3333, 0.1667, 0.5557], ["N", 0.5, 0.5, 0.5557], ["N", 0.6667, 0.8333, 0.5557], ["N", 0.5, 0.0, 0.5557], ["N", 0.6667, 0.3333, 0.5557], ["N", 0.8333, 0.6667, 0.5557], ["N", 0.8333, 0.1667, 0.5557], ["Ga", 0.0, 0.5, 0.5119], ["Ga", 0.1667, 0.8333, 0.5119], ["Ga", 0.0, 0.0, 0.5119], ["Ga", 0.1667, 0.3333, 0.5119], ["Ga", 0.3333, 0.6667, 0.5119], ["Ga", 0.3333, 0.1667, 0.5119], ["Ga", 0.5, 0.5, 0.5119], ["Ga", 0.6667, 0.8333, 0.5119], ["Ga", 0.5, 0.0, 0.5119], ["Ga", 0.6667, 0.3333, 0.5119], ["Ga", 0.8333, 0.6667, 0.5119], ["Ga", 0.8333, 0.1667, 0.5119], ["N", 0.1667, 0.6667, 0.4975], ["N", 0.3333, 1.0, 0.4975], ["N", 0.1667, 0.1667, 0.4975], ["N", 0.3333, 0.5, 0.4975], ["N", 0.5, 0.8333, 0.4975], ["N", 0.5, 0.3333, 0.4975], ["N", 0.6667, 0.6667, 0.4975], ["N", 0.8333, 1.0, 0.4975], ["N", 0.6667, 0.1667, 0.4975], ["N", 0.8333, 0.5, 0.4975], ["N", 0.0, 0.8333, 0.4975], ["N", 1.0, 0.3333, 0.4975], ["Ga", 0.1667, 0.6667, 0.4537], ["Ga", 0.3333, 1.0, 0.4537], ["Ga", 0.1667, 0.1667, 0.4537], ["Ga", 0.3333, 0.5, 0.4537], ["Ga", 0.5, 0.8333, 0.4537], ["Ga", 0.5, 0.3333, 0.4537], ["Ga", 0.6667, 0.6667, 0.4537], ["Ga", 0.8333, 1.0, 0.4537], ["Ga", 0.6667, 0.1667, 0.4537], ["Ga", 0.8333, 0.5, 0.4537], ["Ga", 0.0, 0.8333, 0.4537], ["Ga", 1.0, 0.3333, 0.4537], ["N", 0.0, 0.5, 0.4394], ["N", 0.1667, 0.8333, 0.4394], ["N", 0.0, 0.0, 0.4394], ["N", 0.1667, 0.3333, 0.4394], ["N", 0.3333, 0.6667, 0.4394], ["N", 0.3333, 0.1667, 0.4394], ["N", 0.5, 0.5, 0.4394], ["N", 0.6667, 0.8333, 0.4394], ["N", 0.5, 0.0, 0.4394], ["N", 0.6667, 0.3333, 0.4394], ["N", 0.8333, 0.6667, 0.4394], ["N", 0.8333, 0.1667, 0.4394], ["Ga", 0.0, 0.5, 0.3956], ["Ga", 0.1667, 0.8333, 0.3956], ["Ga", 0.0, 0.0, 0.3956], ["Ga", 0.1667, 0.3333, 0.3956], ["Ga", 0.3333, 0.6667, 0.3956], ["Ga", 0.3333, 0.1667, 0.3956], ["Ga", 0.5, 0.5, 0.3956], ["Ga", 0.6667, 0.8333, 0.3956], ["Ga", 0.5, 0.0, 0.3956], ["Ga", 0.6667, 0.3333, 0.3956], ["Ga", 0.8333, 0.6667, 0.3956], ["Ga", 0.8333, 0.1667, 0.3956], ["N", 0.1667, 0.6667, 0.3812], ["N", 0.3333, 1.0, 0.3812], ["N", 0.1667, 0.1667, 0.3812], ["N", 0.3333, 0.5, 0.3812], ["N", 0.5, 0.8333, 0.3812], ["N", 0.5, 0.3333, 0.3812], ["N", 0.6667, 0.6667, 0.3812], ["N", 0.8333, 1.0, 0.3812], ["N", 0.6667, 0.1667, 0.3812], ["N", 0.8333, 0.5, 0.3812], ["N", 0.0, 0.8333, 0.3812], ["N", 1.0, 0.3333, 0.3812], ["H", 0.3333, 1.0, 0.3584], ["H", 0.1667, 0.1667, 0.3584], ["H", 0.3333, 0.5, 0.3584], ["H", 0.5, 0.8333, 0.3584], ["H", 0.6667, 0.6667, 0.3584], ["H", 0.6667, 0.1667, 0.3584], ["H", 0.8333, 0.5, 0.3584], ["H", 0.0, 0.8333, 0.3584], ["H", 1.0, 0.3333, 0.3584], ["Ga", 0.9967, 0.4995, 0.0005], ["Ga", 0.1659, 0.8363, 0.9997], ["Ga", 0.999, 0.9993, 0.9992], ["Ga", 0.1672, 0.3338, 0.0017], ["Ga", 0.3349, 0.6666, 0.0071], ["Ga", 0.3314, 0.1626, 0.9985], ["Ga", 0.5006, 0.4976, 0.9992], ["Ga", 0.663, 0.8265, 0.998], ["Ga", 0.5015, 0.0005, 0.9988], ["Ga", 0.6673, 0.3325, 0.9984], ["Ga", 0.8371, 0.6674, 0.0001], ["Ga", 0.8354, 0.1667, 0.0006], ["N", 0.1665, 0.6679, 0.0137], ["N", 0.334, 0.9993, 0.0141], ["N", 0.1665, 0.1646, 0.0144], ["N", 0.3378, 0.5016, 0.0156], ["N", 0.5014, 0.8346, 0.0146], ["N", 0.4995, 0.33, 0.0131], ["N", 0.6676, 0.6628, 0.0138], ["N", 0.8292, 0.9959, 0.0131], ["N", 0.6684, 0.1678, 0.014], ["N", 0.8309, 0.4983, 0.0145], ["N", 0.0008, 0.8337, 0.0149], ["N", 0.9994, 0.3342, 0.0154], ["Ga", 0.165, 0.6671, 0.0586], ["Ga", 0.3337, 0.0005, 0.0576], ["Ga", 0.1668, 0.1654, 0.0578], ["Ga", 0.3343, 0.4988, 0.0592], ["Ga", 0.5024, 0.8358, 0.0585], ["Ga", 0.5001, 0.3324, 0.0572], ["Ga", 0.6669, 0.6661, 0.0575], ["Ga", 0.8329, 0.9993, 0.0573], ["Ga", 0.6671, 0.1675, 0.0576], ["Ga", 0.832, 0.4994, 0.0579], ["Ga", 0.9999, 0.8336, 0.0581], ["Ga", 0.9995, 0.3332, 0.0584], ["N", 0.0, 0.5, 0.0725], ["N", 0.1667, 0.8333, 0.0725], ["N", 0.0, 0.0, 0.0725], ["N", 0.1667, 0.3333, 0.0725], ["N", 0.3333, 0.6667, 0.0725], ["N", 0.3333, 0.1667, 0.0725], ["N", 0.5, 0.5, 0.0725], ["N", 0.6667, 0.8333, 0.0725], ["N", 0.5, 0.0, 0.0725], ["N", 0.6667, 0.3333, 0.0725], ["N", 0.8333, 0.6667, 0.0725], ["N", 0.8333, 0.1667, 0.0725], ["Ga", 0.0, 0.5, 0.1163], ["Ga", 0.1667, 0.8333, 0.1163], ["Ga", 0.0, 0.0, 0.1163], ["Ga", 0.1667, 0.3333, 0.1163], ["Ga", 0.3333, 0.6667, 0.1163], ["Ga", 0.3333, 0.1667, 0.1163], ["Ga", 0.5, 0.5, 0.1163], ["Ga", 0.6667, 0.8333, 0.1163], ["Ga", 0.5, 0.0, 0.1163], ["Ga", 0.6667, 0.3333, 0.1163], ["Ga", 0.8333, 0.6667, 0.1163], ["Ga", 0.8333, 0.1667, 0.1163], ["N", 0.1667, 0.6667, 0.1306], ["N", 0.3333, 1.0, 0.1306], ["N", 0.1667, 0.1667, 0.1306], ["N", 0.3333, 0.5, 0.1306], ["N", 0.5, 0.8333, 0.1306], ["N", 0.5, 0.3333, 0.1306], ["N", 0.6667, 0.6667, 0.1306], ["N", 0.8333, 1.0, 0.1306], ["N", 0.6667, 0.1667, 0.1306], ["N", 0.8333, 0.5, 0.1306], ["N", 0.0, 0.8333, 0.1306], ["N", 1.0, 0.3333, 0.1306], ["Ga", 0.1667, 0.6667, 0.1744], ["Ga", 0.3333, 1.0, 0.1744], ["Ga", 0.1667, 0.1667, 0.1744], ["Ga", 0.3333, 0.5, 0.1744], ["Ga", 0.5, 0.8333, 0.1744], ["Ga", 0.5, 0.3333, 0.1744], ["Ga", 0.6667, 0.6667, 0.1744], ["Ga", 0.8333, 1.0, 0.1744], ["Ga", 0.6667, 0.1667, 0.1744], ["Ga", 0.8333, 0.5, 0.1744], ["Ga", 0.0, 0.8333, 0.1744], ["Ga", 1.0, 0.3333, 0.1744], ["N", 0.0, 0.5, 0.1888], ["N", 0.1667, 0.8333, 0.1888], ["N", 0.0, 0.0, 0.1888], ["N", 0.1667, 0.3333, 0.1888], ["N", 0.3333, 0.6667, 0.1888], ["N", 0.3333, 0.1667, 0.1888], ["N", 0.5, 0.5, 0.1888], ["N", 0.6667, 0.8333, 0.1888], ["N", 0.5, 0.0, 0.1888], ["N", 0.6667, 0.3333, 0.1888], ["N", 0.8333, 0.6667, 0.1888], ["N", 0.8333, 0.1667, 0.1888], ["Ga", 0.0, 0.5, 0.2326], ["Ga", 0.1667, 0.8333, 0.2326], ["Ga", 0.0, 0.0, 0.2326], ["Ga", 0.1667, 0.3333, 0.2326], ["Ga", 0.3333, 0.6667, 0.2326], ["Ga", 0.3333, 0.1667, 0.2326], ["Ga", 0.5, 0.5, 0.2326], ["Ga", 0.6667, 0.8333, 0.2326], ["Ga", 0.5, 0.0, 0.2326], ["Ga", 0.6667, 0.3333, 0.2326], ["Ga", 0.8333, 0.6667, 0.2326], ["Ga", 0.8333, 0.1667, 0.2326], ["N", 0.1667, 0.6667, 0.2469], ["N", 0.3333, 1.0, 0.2469], ["N", 0.1667, 0.1667, 0.2469], ["N", 0.3333, 0.5, 0.2469], ["N", 0.5, 0.8333, 0.2469], ["N", 0.5, 0.3333, 0.2469], ["N", 0.6667, 0.6667, 0.2469], ["N", 0.8333, 1.0, 0.2469], ["N", 0.6667, 0.1667, 0.2469], ["N", 0.8333, 0.5, 0.2469], ["N", 0.0, 0.8333, 0.2469], ["N", 1.0, 0.3333, 0.2469], ["H", 0.3333, 1.0, 0.2698], ["H", 0.1667, 0.1667, 0.2698], ["H", 0.3333, 0.5, 0.2698], ["H", 0.5, 0.8333, 0.2698], ["H", 0.6667, 0.6667, 0.2698], ["H", 0.6667, 0.1667, 0.2698], ["H", 0.8333, 0.5, 0.2698], ["H", 0.0, 0.8333, 0.2698], ["H", 1.0, 0.3333, 0.2698], ["O", 0.8351, 0.1825, 0.6702], ["O", 0.6939, 0.3248, 0.6682], ["O", 0.0736, 0.1143, 0.85], ["Hf", 0.9271, 0.0895, 0.8831], ["N", 0.2109, 0.5676, 0.7353], ["O", 0.3135, 0.4003, 0.8377], ["O", 0.5409, 0.7362, 0.7244], ["O", 0.3196, 0.8131, 0.9079], ["Hf", 0.6765, 0.1581, 0.9347], ["O", 0.5617, 0.758, 0.8348], ["Hf", 0.8072, 0.5115, 0.9274], ["O", 0.9876, 0.4982, 0.9595], ["Hf", 0.9998, 0.8466, 0.9323], ["O", 0.9892, 0.9782, 0.9588], ["Hf", 0.0053, 0.1575, 0.6992], ["O", 0.9853, 0.6637, 0.9067], ["Hf", 0.032, 0.1905, 0.8103], ["O", 0.2055, 0.9163, 0.7639], ["O", 0.1133, 0.4939, 0.9024], ["Hf", 0.1911, 0.674, 0.6976], ["O", 0.3067, 0.6547, 0.6675], ["N", 0.3929, 0.5545, 0.7795], ["O", 0.2433, 0.5927, 0.855], ["O", 0.4523, 0.4817, 0.7298], ["O", 0.6729, 0.7719, 0.7754], ["O", 0.5577, 0.7755, 0.8959], ["Hf", 0.581, 0.9192, 0.7043], ["O", 0.9821, 0.9933, 0.6685], ["O", 0.8486, 0.3429, 0.911], ["O", 0.6916, 0.1831, 0.8407], ["O", 0.9208, 0.8063, 0.8364], ["O", 0.6536, 0.4713, 0.713], ["Hf", 0.8886, 0.6181, 0.8124], ["Hf", 0.231, 0.4021, 0.7494], ["Hf", 0.8482, 0.5185, 0.7], ["O", 0.9224, 0.7835, 0.7736], ["O", 0.6844, 0.3359, 0.9559], ["O", 0.1575, 0.7963, 0.8489], ["Hf", 0.8357, 0.3381, 0.8656], ["O", 0.3656, 0.1835, 0.6692], ["Si", 0.6925, 0.1845, 0.6797], ["O", 0.5018, 0.3674, 0.7893], ["O", 0.5666, 0.0311, 0.6655], ["O", 0.4741, 0.4699, 0.9579], ["Hf", 0.4414, 0.3176, 0.7016], ["Hf", 0.926, 0.3737, 0.7617], ["O", 0.9834, 0.2818, 0.8555], ["Hf", 0.7605, 0.8207, 0.8171], ["O", 0.1231, 0.2928, 0.6693], ["Hf", 0.3933, 0.7295, 0.7538], ["O", 0.8256, 0.6696, 0.6698], ["N", 0.0393, 0.9964, 0.7273], ["Hf", 0.9916, 0.8454, 0.6937], ["Hf", 0.2259, 0.1039, 0.7495], ["O", 0.8455, 0.4847, 0.78], ["N", 0.1986, 0.207, 0.785], ["Hf", 0.3539, 0.254, 0.8167], ["Si", 0.5123, 0.2589, 0.886], ["Hf", 0.0896, 0.9373, 0.8608], ["Hf", 0.024, 0.3628, 0.9385], ["O", 0.8686, 0.6707, 0.9594], ["Si", 0.0501, 0.7668, 0.7595], ["O", 0.859, 0.3756, 0.7212], ["Hf", 0.2087, 0.411, 0.8765], ["Hf", 0.3067, 0.3144, 0.9363], ["N", 0.0197, 0.6966, 0.7243], ["O", 0.5465, 0.9419, 0.7537], ["O", 0.3495, 0.7594, 0.798], ["O", 0.4296, 0.1805, 0.7354], ["O", 0.8472, 0.1876, 0.9585], ["O", 0.7393, 0.0755, 0.8974], ["O", 0.2314, 0.0357, 0.8278], ["O", 0.9172, 0.5174, 0.8468], ["O", 0.793, 0.0062, 0.7179], ["Hf", 0.2693, 0.8852, 0.8094], ["O", 0.7602, 0.2071, 0.7745], ["O", 0.3252, 0.1574, 0.9563], ["O", 0.7863, 0.9727, 0.8495], ["O", 0.1683, 0.8564, 0.9582], ["O", 0.496, 0.4818, 0.6688], ["O", 0.0014, 0.5365, 0.6707], ["O", 0.1766, 0.9524, 0.9026], ["O", 0.1463, 0.8305, 0.6713], ["O", 0.6998, 0.6095, 0.8106], ["O", 0.9394, 0.9242, 0.8951], ["O", 0.8892, 0.0109, 0.7924], ["Si", 0.5295, 0.1137, 0.8313], ["O", 0.0855, 0.7056, 0.791], ["Hf", 0.3745, 0.6156, 0.8213], ["Hf", 0.5556, 0.6432, 0.926], ["N", 0.5106, 0.0126, 0.9573], ["O", 0.361, 0.4902, 0.9069], ["O", 0.3836, 0.2737, 0.8966], ["O", 0.0748, 0.37, 0.7905], ["O", 0.7034, 0.6077, 0.9146], ["Hf", 0.6149, 0.6413, 0.6973], ["Hf", 0.3393, 0.9759, 0.9317], ["Hf", 0.5984, 0.9171, 0.8679], ["O", 0.6331, 0.8068, 0.6708], ["O", 0.6153, 0.772, 0.9596], ["O", 0.6739, 0.3818, 0.8866], ["O", 0.5096, 0.128, 0.9042], ["N", 0.4559, 0.0897, 0.7975], ["N", 0.1745, 0.3525, 0.961], ["Hf", 0.1587, 0.6837, 0.8851], ["O", 0.2415, 0.2548, 0.7194], ["O", 0.4809, 0.2161, 0.8498], ["O", 0.0245, 0.2705, 0.7364], ["O", 0.3689, 0.8339, 0.7146], ["Hf", 0.5711, 0.5507, 0.77], ["Hf", 0.5718, 0.1272, 0.758], ["Hf", 0.8432, 0.9094, 0.7493], ["O", 0.0964, 0.245, 0.9065], ["O", 0.6386, 0.1348, 0.7133], ["O", 0.7975, 0.7551, 0.7193], ["O", 0.4534, 0.9557, 0.846]]}, "definitions": "The barrier for holes is the channel's valence edge less the insulator's, and that for electrons is the insulator's conduction edge less the channel's. By our own rule, the glass's valence edge passes over one filled level for every 20 anions, which in oxides usually puts it 0.2 to 0.7 eV under the highest, and with nitrogen can put it further. Its conduction edge passes over up to as many empty levels that are spread over fewer than ten atoms.", "run_times": ["r²SCAN and HSE06 on the channel's crystal (4 atoms): 11 s on 16 vCPUs (Intel Xeon).", "melt, quench and vibrations of the glass with PET-MAD, 6 runs (102 atoms): 1,376 to 2,090 s each on 4 vCPUs (AMD EPYC).", "r²SCAN relaxation of the glass in the DFT code, 6 runs (102 atoms): 232 to 1,057 s each on 16 vCPUs (Intel Xeon).", "levels of the glass in the DFT code, once with HSE06 and twice with dielectric-dependent PBE0, 6 runs (102 atoms): 679 to 947 s each on 16 vCPUs (Intel Xeon).", "melt and quench of the insulator on the channel with PET-MAD, 10 runs (284 atoms): 782 to 2,667 s each on 16 vCPUs (AMD EPYC, Intel Xeon).", "r²SCAN relaxation of the stack in the DFT code, 10 runs (374 atoms): 452 to 1,276 s each on 16 vCPUs (Intel Xeon)."]}